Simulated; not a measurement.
{"formula": "Sb2Se3", "space_group": "Pnma", "property": "surface energy and band edges", "of": {"face": "(1 0 1)", "termination": "Se, with Se at 1.41 Å beneath it as cut"}, "method": {"name": "r²SCAN+rVV10 on a slab, with HSE06 for the band edges that are marked so", "program": "dft", "known_error": "In our tests on ten faces, ionisation energies were on average 0.4 eV off in HSE06 and 0.8 in r²SCAN, and up to 1.1 and 1.7 too low (MgO), and seven faces' affinities 0.3 and 0.4 eV off on average, and up to 0.9 and 1.2; the surface energy is untested."}, "notes": ["The band edges are the crystal's own, and leave out the face's states in the gap.", "Layers, chains or molecules can stay where the learned potential left them, with forces under the limit, so the outer atoms' moves are unsure.", "The cut isn't flat, but goes round some atoms.", "The cut breaks only long contacts, 6.0 Sb–Se (3.23 Å) per nm², for the two new faces together.", "The slab is bare and stoichiometric. A learned potential (PET-OMat) chose its cut and starting positions, from which r²SCAN+rVV10 relaxed it, with its middle held. A reconstruction may have been missed.", "The values leave out spin–orbit coupling.", "The remaining notes are on the crystal's structure and ground state.", "Without spin–orbit coupling, a narrow gap in r²SCAN+rVV10 of a compound of Sb, Te, Hg or Tl can be too wide as well as too narrow."], "structure": {"cell": {"a": 12.011, "b": 3.989, "c": 11.603}, "sites": [["Sb", "4c", 0.0302, 0.25, 0.1709], ["Sb", "4c", 0.3552, 0.25, 0.9615], ["Se", "4c", 0.0531, 0.25, 0.6287], ["Se", "4c", 0.2104, 0.25, 0.306], ["Se", "4c", 0.3721, 0.25, 0.5542]], "relaxed_in": "r²SCAN+rVV10", "starting_structure": "a measured one from the Crystallography Open Database", "slab": {"atoms": 60, "thickness_A": 25.0, "surface_cell": {"a": 3.99, "b": 16.7, "gamma": 90.0}}}, "values": {"surface_energy_J_per_m2": 0.27, "ionisation_energy_eV": 5.76, "electron_affinity_eV": 4.65, "ionisation_energy_hse06_eV": 5.94, "electron_affinity_hse06_eV": 4.53, "gap_at_face_eV": 0.99, "filled_surface_states_above_valence_top_eV": 0.12, "tensile_surface_stress_averaged_over_directions_N_per_m": 0.2, "outer_atoms_move_out_from_slab_middle_A": {"Se": -0.21}}, "measured": ["The measured ionisation energy is 5.13 eV, of a cleaved surface, by x-ray photoemission, on a single crystal (Don et al., 2020).", "A measured value depends on the face, and on how clean and flat the surface was.", "Measured on Sb2Se3 (Pnma): electron affinity 4.15 eV.", "Measured on Sb2Se3 (orthorhombic, Pbnm setting, Pnma): ionisation energy 5.13 eV ((100) face, XPS valence band edge and secondary electron cut-off)."], "ground_state": {"method": "r²SCAN+rVV10", "program": "dft", "energy_above_hull_meV_per_atom": 0, "magnetic_order": "none"}, "run_times": {"this_property": ["The learned potential PET-OMat, first guess at the structure, which DFT may not use (20 atoms): 9 s on 4 vCPUs (AMD EPYC).", "The learned potential PET-OMat, screening and relaxations of candidate slabs, 3 runs (at most 128 atoms): from 72 s (1 face) to 8.2 min (14 faces) on 16 vCPUs (AMD EPYC), summing to 11 min.", "r²SCAN+rVV10 relaxation in a fixed cell, 6 runs (cell with vacuum): from 26 s (20 atoms, 10 k-points, 7 steps) to 92 s (60 atoms, 12 k-points, 7 steps) on 16 vCPUs (AMD EPYC), summing to 5.1 min.", "r²SCAN+rVV10 single point, 3 runs (20 atoms): from 21 s (24 k-points) to 35 s (12 k-points, cell with vacuum) on 4 vCPUs (AMD EPYC), summing to 77 s.", "r²SCAN+rVV10 single point, 9 runs: from 10 s (20 atoms, 80 k-points) to 59 s (60 atoms, 16 k-points, cell with vacuum) on 16 vCPUs (AMD EPYC), summing to 4.3 min.", "r²SCAN+rVV10 single point with band energies, 3 runs (cell with vacuum): from 61 s (40 atoms, 12 k-points, bands at 21 k-points) to 1.9 min (60 atoms, 16 k-points, bands at 15 k-points) on 16 vCPUs (AMD EPYC), summing to 4.9 min.", "r²SCAN+rVV10 single point with band energies, 2 runs (20 atoms, bands at 1 k-point): 14 s (12 k-points) and 20 s (32 k-points) on 4 vCPUs (AMD EPYC).", "HSE06 single point with band energies (20 atoms, 32 k-points, bands at 4 k-points): 59 s on 32 vCPUs (AMD EPYC).", "HSE06 single point, 2 runs (cell with vacuum): 4.4 min (20 atoms, 8 k-points) and 2.2 h (40 atoms, 5 k-points) on 16 vCPUs (AMD EPYC).", "HSE06 single point (40 atoms, 5 k-points, cell with vacuum): 19 min on 32 vCPUs (AMD EPYC).", "Together these used 53 vCPU-hours.", "These runs were for 3 cuts of its faces together."]}}